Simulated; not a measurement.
{"material": "amorphous Al₅₆Hf₂₃La₁₆Sr₅ oxide", "family": "amorphous high-κ oxides", "design": {"base": "Al", "second": "La", "second_percent": 16, "third": "Sr", "third_percent": 5, "fourth": "Hf", "fourth_percent": 23, "nitrogen": 0}, "nominal_atomic_percent": {"Al": 21.62, "Hf": 8.88, "La": 6.18, "O": 61.39, "Sr": 1.93}, "method": "One cell of this glass, which learned potentials quenched from the melt and DFT then relaxed. One cell's values scatter about the glass's. Springs kept the hot anions from pairing. So fast a quench leaves more disorder than a real glass has, and the composition may really crystallise or unmix. VASP then calculated the cells in r²SCAN+rVV10 at one k-point, without spin. A cell counts as relaxed if no force is over 0.15 eV/Å. A learned potential proposes how the ions follow a strain or a field, and directions in which it slides are pinned. That can leave one cell's modulus a fifth too high. The moduli are Voigt's averages, an upper bound. Neighbours are counted within 1.32 times the cation's usual distance to its three nearest anions, and their means are over the cations. The mean bond length averages each kind of bond's median. The formation energy is from the elements' crystals and molecules, whose runs had their own cutoff and k-meshes, with no correction. The electrons' responses are plain r²SCAN's. The spectrum is of independent electrons on a finer mesh, with the empty bands raised by HSE06's shift. Tauc's line is fitted where α is 30,000 to 200,000 per cm, and no gap is given where it ends well below the cells' lowest transitions. The index is at 633 nm, from ε∞ in a finite field, with that spectrum's dispersion.", "check_against_measurements": {"summary": "Against measurements on dense films and bulk glasses of oxides and oxynitrides, this method's mean error, and its root-mean-square error in a change, were: density 1% low and 5% (45 cases); Young's modulus 18% low and 21% (29 cases); index 1% high and 3% (34 cases); dielectric constant κ 3% low and 37% (76 cases); Tauc gap 13% low and 23% (31 cases, and 1 with no value). Over amorphous materials of all sorts, they were 1% high and 2% for 50 bond lengths, and 1% high and 13% for 53 coordination numbers. No formation energy or thermal conductivity was compared.", "properties": {"density": {"bar": "met", "least_change_taken_as_resolved": "12%"}, "Young's modulus": {"bar": "missed, with an error in a change of 21% (23% among films), against a bar of 11% and 64% for predicting no change", "least_change_taken_as_resolved": "26%"}, "refractive index": {"bar": "missed, with an error in a change of 4.1% among films, against a bar of 3.5% and 19% for predicting no change", "least_change_taken_as_resolved": "7%"}, "dielectric constant κ": {"bar": "missed, with an error in a change of 37% (45% among films), against a bar of 15% and 90% for predicting no change", "least_change_taken_as_resolved": "57%"}, "Tauc gap": {"bar": "missed, with an error in a change of 23%, against a bar of 9% and 39% for predicting no change", "least_change_taken_as_resolved": "26%"}, "mean bond length": {"bar": "missed, with an error in a change of 2.7% among films, against a bar of 2% and 22% for predicting no change", "least_change_taken_as_resolved": "4%"}, "mean coordination number": {"bar": "missed, with an error in a change of 13% (15% among films), against a bar of 10% and 69% for predicting no change", "least_change_taken_as_resolved": "17%"}}}, "atoms_in_the_cell": {"Al": 22, "Hf": 9, "La": 6, "O": 62, "Sr": 2}, "density_g_per_cm3": 5.319, "youngs_modulus_gpa": 114.178, "mean_coordination": 5.385, "mean_bond_length_angstrom": 2.067, "formation_energy_ev_per_atom": -3.451, "bulk_modulus_gpa": 86.651, "shear_modulus_gpa": 44.587, "failures": [], "structure_from_the_learned_potential": {"cubic_cell_side_angstrom": 10.942, "positions_angstrom": {"Al": [[8.366, 4.088, 6.726], [4.55, 5.475, 10.572], [4.001, 7.708, 6.424], [7.823, 0.874, 6.33], [7.794, 3.15, 1.943], [2.177, 7.873, 3.631], [0.929, 2.895, 10.207], [8.719, 0.858, 3.172], [2.047, 10.019, 5.809], [6.192, 2.181, 4.3], [3.447, 2.215, 8.596], [9.398, 1.383, 9.912], [5.256, 8.586, 4.101], [10.116, 10.324, 7.498], [7.222, 6.393, 5.117], [10.462, 5.876, 9.256], [3.689, 2.624, 0.701], [10.871, 10.103, 4.405], [7.455, 10.793, 0.966], [3.94, 8.423, 1.214], [8.914, 5.918, 1.085], [4.699, 0.29, 2.346]], "Hf": [[2.186, 4.885, 8.129], [8.24, 8.304, 3.322], [5.241, 4.625, 6.589], [2.373, 4.97, 4.681], [4.618, 0.562, 6.007], [7.7, 4.551, 9.551], [6.785, 8.899, 6.766], [10.077, 4.681, 3.776], [5.785, 7.938, 9.829]], "La": [[1.527, 5.771, 0.924], [0.202, 2.323, 6.411], [10.391, 7.165, 6.182], [5.498, 0.104, 9.59], [5.179, 5.239, 2.736], [9.176, 8.647, 10.287]], "O": [[0.24, 7.182, 10.398], [0.925, 3.693, 3.944], [4.057, 9.128, 10.529], [8.631, 10.258, 6.596], [8.133, 1.477, 1.61], [2.893, 5.187, 2.742], [6.752, 9.163, 0.149], [6.827, 4.101, 7.819], [5.127, 0.802, 3.96], [2.373, 7.937, 1.874], [5.803, 0.491, 1.002], [4.929, 8.414, 8.045], [8.607, 7.566, 1.498], [4.637, 9.411, 2.562], [3.397, 1.377, 1.906], [0.512, 4.527, 9.776], [3.928, 0.711, 7.909], [4.665, 4.09, 0.648], [7.403, 8.459, 8.684], [6.898, 9.231, 4.623], [0.722, 6.282, 7.93], [8.925, 6.103, 10.258], [7.675, 1.203, 4.563], [9.918, 8.708, 4.287], [4.768, 6.892, 0.756], [6.391, 0.094, 7.132], [2.669, 0.678, 5.601], [10.371, 5.322, 1.828], [5.551, 2.42, 5.93], [6.393, 7.129, 3.585], [4.323, 4.432, 4.808], [10.489, 8.825, 8.245], [4.731, 9.409, 5.703], [1.716, 3.991, 6.381], [8.778, 6.293, 4.006], [4.108, 1.845, 10.152], [4.039, 3.77, 8.046], [8.307, 10.153, 2.414], [9.172, 5.0, 8.154], [8.28, 2.73, 9.883], [10.386, 0.638, 3.685], [7.12, 4.677, 5.462], [2.408, 8.603, 6.718], [3.044, 5.865, 9.78], [10.785, 1.778, 10.933], [6.326, 3.183, 2.913], [0.323, 10.52, 6.123], [8.718, 2.327, 6.722], [8.141, 7.448, 6.228], [3.374, 5.997, 6.816], [6.004, 5.884, 9.676], [10.254, 0.852, 8.413], [3.742, 7.519, 4.414], [7.684, 4.635, 1.009], [8.415, 10.94, 10.387], [5.702, 6.809, 6.156], [9.116, 3.133, 3.143], [2.054, 3.272, 0.549], [9.906, 4.482, 5.776], [1.585, 9.485, 4.142], [1.116, 6.592, 4.375], [1.741, 2.626, 8.647]], "Sr": [[1.021, 1.869, 2.292], [1.973, 8.286, 9.062]]}}, "structure_relaxed_by_dft": {"cubic_cell_side_angstrom": 10.946, "positions_angstrom": {"Al": [[8.368, 4.098, 6.724], [4.564, 5.472, 10.591], [4.002, 7.715, 6.433], [7.823, 0.876, 6.329], [7.789, 3.152, 1.936], [2.174, 7.871, 3.641], [0.925, 2.895, 10.206], [8.725, 0.884, 3.177], [2.051, 10.022, 5.819], [6.191, 2.186, 4.305], [3.449, 2.206, 8.592], [9.395, 1.39, 9.906], [5.252, 8.577, 4.109], [10.117, 10.335, 7.502], [7.233, 6.399, 5.111], [10.473, 5.883, 9.255], [3.691, 2.619, 0.702], [10.872, 10.106, 4.415], [7.46, 10.795, 0.973], [3.944, 8.423, 1.222], [8.917, 5.925, 1.091], [4.697, 0.284, 2.348]], "Hf": [[2.194, 4.878, 8.145], [8.245, 8.315, 3.324], [5.245, 4.634, 6.599], [2.375, 4.964, 4.674], [4.62, 0.562, 5.999], [7.711, 4.572, 9.553], [6.785, 8.882, 6.768], [10.078, 4.682, 3.766], [5.779, 7.935, 9.838]], "La": [[1.53, 5.772, 0.907], [0.207, 2.326, 6.369], [10.407, 7.156, 6.195], [5.517, 0.107, 9.589], [5.185, 5.238, 2.747], [9.172, 8.648, 10.29]], "O": [[0.247, 7.186, 10.403], [0.913, 3.675, 3.954], [4.067, 9.125, 10.54], [8.633, 10.266, 6.599], [8.126, 1.478, 1.609], [2.891, 5.171, 2.738], [6.76, 9.163, 0.156], [6.834, 4.115, 7.822], [5.12, 0.808, 3.961], [2.376, 7.933, 1.881], [5.804, 0.483, 1.007], [4.926, 8.417, 8.046], [8.628, 7.577, 1.497], [4.633, 9.408, 2.571], [3.394, 1.367, 1.904], [0.515, 4.529, 9.77], [3.928, 0.701, 7.907], [4.672, 4.083, 0.657], [7.397, 8.449, 8.689], [6.892, 9.226, 4.631], [0.739, 6.29, 7.938], [8.944, 6.102, 10.27], [7.662, 1.194, 4.564], [9.923, 8.71, 4.293], [4.771, 6.891, 0.767], [6.386, 0.087, 7.12], [2.659, 0.687, 5.612], [10.378, 5.313, 1.821], [5.555, 2.427, 5.936], [6.393, 7.129, 3.58], [4.319, 4.433, 4.816], [10.478, 8.828, 8.251], [4.707, 9.416, 5.695], [1.712, 4.006, 6.385], [8.776, 6.291, 3.989], [4.115, 1.848, 10.152], [4.044, 3.756, 8.034], [8.322, 10.165, 2.424], [9.176, 5.03, 8.148], [8.291, 2.749, 9.882], [10.388, 0.651, 3.713], [7.116, 4.688, 5.464], [2.401, 8.594, 6.718], [3.058, 5.861, 9.794], [10.782, 1.78, 10.935], [6.327, 3.187, 2.916], [0.325, 10.511, 6.132], [8.72, 2.337, 6.709], [8.158, 7.446, 6.223], [3.409, 6.0, 6.846], [6.012, 5.885, 9.687], [10.256, 0.871, 8.406], [3.736, 7.501, 4.42], [7.685, 4.646, 1.014], [8.406, 0.006, 10.384], [5.716, 6.849, 6.147], [9.105, 3.125, 3.15], [2.057, 3.274, 0.541], [9.904, 4.497, 5.771], [1.584, 9.481, 4.154], [1.115, 6.584, 4.372], [1.749, 2.639, 8.65]], "Sr": [[1.019, 1.872, 2.291], [1.979, 8.297, 9.064]]}}, "run_times": ["melt and quench on the learned potential PET-MAD-S 1.6 (with VASP's single points, to correct its pressure), 6 runs (101 atoms): 3,720 to 7,248 s each on 4 vCPUs (AMD EPYC, Intel Xeon).", "r²SCAN+rVV10 relaxation in VASP, 6 runs (101 atoms): 330 to 2,054 s each on 16 vCPUs (AMD EPYC).", "r²SCAN response to a field in VASP, 4 runs (101 atoms): 1,421 to 3,615 s each on 16 vCPUs (AMD EPYC).", "r²SCAN+rVV10 force constants in VASP, 4 runs (101 atoms): 1,158 to 1,304 s each on 16 vCPUs (AMD EPYC).", "r²SCAN+rVV10 elastic constants in VASP, 6 runs (101 atoms): 922 to 1,408 s each on 16 vCPUs (AMD EPYC, Intel Xeon).", "HSE06 levels in VASP, 4 runs (101 atoms): 208 to 315 s each on 16 vCPUs (AMD EPYC).", "r²SCAN optical spectrum in VASP, 4 runs (101 atoms): 834 to 1,377 s each on 16 vCPUs (AMD EPYC)."]}